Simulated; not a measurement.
{"material": "amorphous Si₅₆Zr₂₃B₂₁ oxide", "nominal_atomic_percent": {"B": 7.25, "O": 65.46, "Si": 19.34, "Zr": 7.94}, "how_its_cells_were_made": "The learned potential PET-MAD-S 1.6 cooled 6 melts of about 100 atoms (starting temperature 4000 to 4500 K) at 110 to 120 K/ps, with its pressure corrected to DFT's, to 45% of their starting temperature, and then to 300 K in a few ps. VASP, in r²SCAN+rVV10 without spin, then relaxed each glass's atoms and volume at 0 K. Springs kept the hot anions from pairing. So fast a quench leaves more disorder than a real glass has, and the composition may really crystallise or unmix.", "cell": "Number 2 of 6. One cell's values scatter about the glass's.", "atoms_in_the_cell": {"B": 6, "O": 63, "Si": 19, "Zr": 8}, "structure": {"method": "A learned potential's quench, last relaxed in r²SCAN+rVV10 by our DFT code.", "cubic_cell_side_angstrom": 10.977, "positions_angstrom": {"B": [[6.38, 7.36, 4.13], [6.6, 7.9, 10.44], [2.06, 9.55, 3.76], [2.3, 4.54, 3.11], [10.38, 7.04, 1.18], [10.52, 4.4, 8.86]], "O": [[10.92, 3.68, 7.79], [8.16, 9.66, 5.85], [3.33, 9.1, 3.73], [4.83, 4.57, 10.13], [2.95, 0.95, 1.93], [1.64, 10.43, 4.72], [7.4, 6.46, 4.08], [10.84, 2.27, 5.27], [0.89, 7.3, 8.71], [7.51, 3.52, 5.29], [1.68, 2.96, 0.91], [2.9, 3.01, 8.06], [4.19, 0.81, 7.79], [2.29, 0.96, 9.68], [5.03, 10.91, 5.38], [0.56, 7.6, 0.74], [8.83, 8.81, 3.3], [5.0, 1.96, 10.45], [3.18, 8.01, 0.98], [2.23, 4.23, 5.88], [7.54, 0.28, 0.84], [6.37, 2.09, 2.37], [9.67, 4.54, 4.14], [9.9, 10.93, 4.29], [3.21, 9.6, 6.74], [10.34, 5.89, 6.29], [2.41, 5.83, 10.49], [7.26, 10.79, 3.56], [5.25, 10.72, 2.05], [4.73, 4.49, 6.66], [8.04, 10.22, 9.32], [0.54, 1.55, 2.84], [10.52, 1.83, 10.89], [10.92, 9.85, 8.9], [2.85, 5.47, 2.34], [5.73, 9.69, 7.62], [10.32, 6.53, 2.53], [5.35, 7.38, 10.95], [3.33, 7.92, 9.28], [7.7, 6.09, 7.06], [1.65, 0.67, 7.12], [0.13, 4.25, 10.08], [2.8, 5.7, 7.91], [9.74, 10.02, 0.39], [9.52, 7.88, 7.79], [4.58, 9.89, 10.47], [9.54, 5.36, 8.76], [2.69, 3.23, 3.26], [1.03, 4.84, 3.69], [7.71, 4.27, 2.6], [6.95, 7.71, 9.2], [1.23, 9.08, 2.77], [9.19, 7.0, 0.6], [5.79, 8.04, 5.12], [8.97, 2.16, 3.45], [6.11, 7.91, 2.81], [6.57, 3.31, 8.54], [10.45, 4.05, 1.6], [5.27, 4.5, 1.82], [0.68, 9.05, 6.64], [1.75, 10.0, 0.39], [7.31, 8.68, 0.4], [7.02, 3.44, 0.16]], "Si": [[1.96, 2.14, 2.31], [6.67, 0.52, 2.17], [8.56, 10.04, 4.34], [3.19, 4.33, 7.15], [1.77, 10.22, 6.32], [1.67, 8.64, 1.29], [6.55, 3.56, 1.7], [8.19, 10.06, 10.92], [2.32, 6.63, 9.11], [4.07, 8.41, 10.61], [8.34, 3.58, 3.92], [9.28, 6.25, 7.43], [0.17, 3.25, 0.34], [0.07, 8.51, 8.03], [10.62, 4.99, 2.89], [2.72, 1.4, 8.14], [5.84, 3.31, 10.0], [10.36, 1.46, 3.99], [4.57, 10.5, 6.87]], "Zr": [[4.02, 5.61, 0.69], [0.28, 4.13, 5.87], [0.25, 0.0, 10.46], [7.54, 9.08, 7.75], [6.64, 4.38, 6.89], [8.05, 7.35, 2.34], [3.8, 0.6, 0.17], [5.17, 9.62, 3.88]]}}, "density": {"method": "The volume that VASP's r²SCAN+rVV10 gave after the learned potential's quench.", "known_error": "It was 4% from the measured density (root mean square) in 45 oxide glasses and dense films.", "g_per_cm3": 2.93}, "thermal_conductivity": {"method": "Calculated by the harmonic theory of Allen and Feldman, in r²SCAN+rVV10 without spin, by our plane-wave PAW DFT code. That relaxed the cell's atoms again at its volume, to 0.003 eV/Å, and found its force constants by perturbation theory, at 500 eV and Γ. They were interpolated to 4×4×4 wavevectors, with the long-ranged forces of the Born charges. A mode's diffusivity sums its couplings to the others by the heat flux, and we gave that sum's delta function a Gaussian's standard deviation of 1.5 meV, which is four spacings of the lower half of the modes. The modes have Bose–Einstein statistics, and the structure is frozen at every temperature. Anharmonicity, the long free paths of sound waves, any electrons' heat and a film's interfaces are left out.", "known_error": "It usually reads low, and it failed its check on films. For about 55 bulk oxide glasses at room temperature, it gave a median 0.8 of the measured value, and 0.65 to 1.1 for eight in ten. About a quarter of those were measured as diffusivities, which we multiplied by our own heat capacities. For 19 oxide and nitride films the median was 0.8 too, but that range was 0.5 to 1.6, and it predicted the changes between one laboratory's films no better than assuming none. In–Zn and In–Ga–Zn oxides read 0.45 to 0.75, and no oxide of Hf or Zr could be checked. Other temperatures are nearly unchecked, and the cold values can be much lower still, as Si₃N₄'s was at 100 K.", "cautions": ["Some of these results are doubtful; see the notes after them."], "at_300_k_w_per_m_k": 0.657, "along_x_y_and_z_at_300_k_w_per_m_k": [0.677, 0.633, 0.662], "by_temperature_w_per_m_k": {"100 K": 0.371, "150 K": 0.482, "200 K": 0.558, "250 K": 0.614, "300 K": 0.657, "400 K": 0.719, "500 K": 0.76, "600 K": 0.787}, "notes_on_the_results": {"cautions": ["In this cell, some interpolated modes away from Γ are imaginary, and are left out."]}}, "dielectric_response": {"method": "Perturbation theory in r²SCAN+rVV10 by our DFT code, on a shifted 2×2×2 mesh, with the ions' part from the harmonic modes at Γ. One soft mode can dominate that part in a cell.", "known_error": "These weren't themselves checked against measurements. In 356 oxide cells both constants were a median 2% above those of a method in VASP, whose static constant erred by about 25% against measured oxides. That one was 1.6 to 1.8 times too high for five of nine films with much La or Zr, and only 0.4 to 0.6 of the four highest measured constants, those of Nb₂O₅, SrTa₂O₆, LaLuO₃ and a bismuth borate.", "electronic_dielectric_constant": 2.66, "static_dielectric_constant": 7.03, "mean_born_charges_e": {"B": 2.23, "O": -1.8, "Si": 3.42, "Zr": 4.39}}, "run_times": ["r²SCAN+rVV10 relaxation, perturbation theory with a field and Allen–Feldman sums in our DFT code (96 atoms): 389 s on 16 vCPUs (AMD EPYC)."]}